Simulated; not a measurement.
{"step": "MoO(NH)Cl2* → MoO(HCl)NCl*", "face": "β-Mo₂N(001)", "about": "Part of a network of reactions for the thermal atomic layer deposition of Mo2N on itself. The slab was cut from the crystal at rev-vdW-DF2's lattice (a = 4.244, c = 7.987 Å), and is 10.3 Å thick, with its lowest 67% of atoms held and Mo and N outermost. In rev-vdW-DF2 it had the lowest surface energy of 12 endings with the film's own formula, of 8 low-index faces that aren't polar, each in its smallest cell. In rev-vdW-DF2's tests of this slab with Cl, CO and an adatom, a finer k-mesh than the energies' moved an energy of adsorption by up to 0.03 eV (1.3%), a wider cell (where the site was the same) by 0.01 eV (0.4%), and more held layers by 0.01 eV (0.6%), where the percentages are of those energies' mean size. In rev-vdW-DF2 3.5% of the bulk crystal's phonon modes are imaginary, down to 125i cm⁻¹, so it may distort, though this slab didn't. By that functional's static energies this ending would take up more N wherever the film is stable, so a lone fragment here binds to a face that would probably be partly covered. Vibrations are taken on a rigid slab, so by the reduced mass the stretch of a bond to one of its N, other than H's, can be a quarter or more too low. The film is taken to be this form of the crystal, though it may grow in another, or be amorphous.", "method": "Plane-wave PAW DFT in our DFT code. rev-vdW-DF2 made the structures and vibrations, from starts that learned potentials proposed, and r²SCAN+rVV10, optB88-vdW and RPBE are single points on those structures. optB88-vdW is close kin to rev-vdW-DF2, so their agreement shows little, and RPBE has no dispersion, so it binds large fragments too weakly. A star marks what is adsorbed. Each fragment is alone in its cell on a clean face, where a film that grows is crowded and rough. Energies are electronic, with no zero-point energy unless they say so. The slab is Mo72N36, with its lowest 72 atoms held, in a cell of 1.08 nm² by 27.5 Å, with a dipole correction. Its k-mesh is 2×2 shifted for structures and 3×3 shifted for energies, which are extrapolated from a Gaussian smearing of 0.2 eV. Each energy had a search for lower electronic states. rev-vdW-DF2's also tested for a magnet, and the other methods have spin only where it found one. Wavenumbers are with the slab held still, so by the reduced mass the stretch of a bond to one of its atoms is too low, by up to about half where that atom is much the lighter. Reactants and products are each at their lowest found, and apart, from runs that aren't among those timed here. Atoms count as bonded within 1.22 times the sum of their covalent radii plus 0.1 Å, and hollows of different stacking aren't told apart.", "search": "The learned potential PET-MAD began 18 scans and 40 guesses with the bonds half made, and refined the lowest, which it also tried at 24 other places. Another learned potential climbed from 32 copies of the lowest tops. DFT tried 1 of the lowest paths, and a lower one may exist. Moves between sites and conformers are taken to be faster than the step. One calculator jumped between all these structures, which is the likely cause of any warning on its trajectory's energy.", "known_errors": ["Against 15 barriers of small molecules on Ru, Rh, Ir and NiAl, derived from measurements (three are those of functionals that match molecular beams, one of them RPBE), the mean absolute error was 0.41 eV (46% of the mean size) in rev-vdW-DF2, 0.50 (55%) in r²SCAN+rVV10, 0.35 (39%) in optB88-vdW and 0.16 (18%) in RPBE. On average rev-vdW-DF2 put the 7 from the gas 0.56 eV (77%) too low, the 5 splittings on the surface 0.29 eV (31%) too low and the 3 recombinations 0.28 eV (22%) too high. In rev-vdW-DF2, 29 differences between them of over 0.2 eV (0.87 on average) were 58% off, and 86% had the right sign. So rev-vdW-DF2 missed our pass mark (0.2 eV and 25%, with differences under 50% off and 85% right in sign). RPBE met it. Trends between faces are barely tested. No measured case had a halogen, a precursor or a large ligand, or was on Mo or a silicide.", "In all 26 whole reactions that were checked against tabulated enthalpies (of metal halides, carbonyls and RuO₄), all four methods put the way from the gaseous precursor to the film too far uphill, by a mean 1.6 to 1.9 eV a molecule (47% to 57% of the mean size). Their spread doesn't show this error, and how it's shared among the steps is unknown.", "A random 162 steps were searched again on PET-MAD alone, about three times as hard and from another seed. In rev-vdW-DF2 its top was over 0.1 eV lower (about 14% of a typical barrier) in 24, and that much higher in 11. Only 10 of the lower ones were converged saddles that lead to the products, and those were at most 0.5 eV lower.", "As a test of the program alone, VASP made r²SCAN+rVV10 single points on the same structures for 1099 steps of smaller fragments without spin. Its barriers differed from our DFT code's by a mean 0.004 eV (0.6% of their mean size), and by at most 0.03."], "outcome": "The top is a saddle that was converged on DFT's forces, with a negative curvature along its mode. DFT relaxations from its two sides gave the structures before and after it. Those could stop at 0.05 eV/Å, so either may be a shelf and no true minimum.", "top_above_the_reactants_eV": {"rev-vdW-DF2": 2.33, "r²SCAN+rVV10": 2.46, "optB88-vdW": 2.34, "RPBE": 1.96, "range": "0.50 eV, 22% of their mean size (0.13 eV without RPBE)"}, "reaction_energy_eV": {"rev-vdW-DF2": 2.14, "r²SCAN+rVV10": 2.24, "optB88-vdW": 2.15, "RPBE": 2.05, "range": "0.19 eV, 9% of their mean size (0.10 eV without RPBE)", "signs": "agree"}, "rates": {"about": "By transition-state theory, at kT/h over the highest in free energy of the top and the two sides, with no tunnelling, diffusion or count of equivalent paths. Where two fragments meet, a constant is per site, and is to be multiplied by both coverages. The adsorbate's atoms vibrate harmonically on a rigid slab, with imaginary modes and those under 50 cm⁻¹ raised to that, which understates the entropy of what is loosely bound.", "°C": [200, 300, 400], "forward": {"rev-vdW-DF2_zero_point_change_to_the_top_eV": -0.12, "rev-vdW-DF2_prefactor_over_the_top_at_300_°C_per_s": "3.2e+13", "log10_rate_constant_per_s": {"rev-vdW-DF2": [-10.1, -6.0, -3.0], "r²SCAN+rVV10": [-11.4, -7.1, -4.0], "optB88-vdW": [-10.2, -6.1, -3.1], "RPBE": [-7.3, -3.5, -0.9], "range": [4.1, 3.6, 3.1], "range_without_RPBE": [1.3, 1.1, 1.0]}}, "backward": {"rev-vdW-DF2_zero_point_change_to_the_top_eV": -0.03, "rev-vdW-DF2_prefactor_over_the_top_at_300_°C_per_s": "8.3e+12", "log10_rate_constant_per_s": {"rev-vdW-DF2": [11.1, 11.5, 11.7], "r²SCAN+rVV10": [10.8, 11.2, 11.5], "optB88-vdW": [11.1, 11.5, 11.7], "RPBE": [13.0, 13.1, 13.1], "range": [2.2, 1.9, 1.6], "range_without_RPBE": [0.3, 0.3, 0.2]}}}, "in_rev-vdW-DF2": {"apart": {"MoO(NH)Cl2*": "Mo to 4 Mo; Cl to 1 Mo (×2); N to 1 Mo; O to 1 Mo", "MoO(HCl)NCl*": "Mo to 4 Mo; Cl to 1 Mo (×2); N to 1 Mo; O to 1 Mo"}, "along_the_path": {"before": {"eV_against_the_top_on_the_structures_mesh": -2.34, "parting_N4–H5_Å": 1.02, "forming_Cl3–H5_Å": 5.07, "bonded": "Mo to 4 Mo; Cl to 1 Mo (×2); N to 1 Mo; O to 1 Mo"}, "top": {"eV_against_the_top_on_the_structures_mesh": 0.0, "parting_N4–H5_Å": 1.66, "forming_Cl3–H5_Å": 1.38, "bonded": "Mo to 4 Mo; Cl to 1 Mo; N to 1 Mo; O to 1 Mo"}, "after": {"eV_against_the_top_on_the_structures_mesh": 0.0, "parting_N4–H5_Å": 1.86, "forming_Cl3–H5_Å": 1.34, "bonded": "Mo to 4 Mo; Cl to 1 Mo; N to 1 Mo; O to 1 Mo"}}, "at_the_top": {"bonds_to_the_slab_Å": {"Mo1–Mo(s)": [2.71, 2.74, 2.9, 3.12], "Cl2–Mo(s)": [2.5], "N4–Mo(s)": [1.98], "O6–Mo(s)": [1.96]}, "own_bonds_Å": {"Mo1–Cl2": 2.45, "Mo1–Cl3": 2.88, "Mo1–N4": 1.8, "Cl3–H5": 1.38, "Mo1–O6": 1.89}, "bader_charge_e": -1.26, "bader_charges_e": {"Mo1": 1.35, "Cl2": -0.58, "Cl3": -0.41, "N4": -1.02, "H5": 0.38, "O6": -0.97}, "work_function_eV": {"clean": 4.15, "with_it": 4.86}, "d_band_centre_of_the_bonded_atoms_when_clean_eV": -0.3, "largest_move_of_a_slab_atom_Å": 0.18, "wavenumbers_cm-1": "84i 48 52 95 109 127 197 207 226 293 324 433 500 560 619 655 738 1778", "structure_Å": "Mo1 0.00 0.00 1.77; Cl2 -1.98 1.34 2.29; Cl3 0.87 0.46 4.48; N4 1.24 1.31 1.73; H5 1.37 1.12 3.37; O6 1.05 -1.57 1.83; Mo(s) 1.22 1.32 -0.25; Mo(s) -1.71 -1.59 -0.30; Mo(s) -1.71 1.27 -0.19; Mo(s) 1.13 -1.62 -0.13"}}, "notes": ["In RPBE the top lies below the reactants or the products, so the barrier is only the rise to the higher of those."], "doubts": ["Some of these results are doubtful; see the notes after them."], "notes_on_the_results": {"doubts": ["MoO(HCl)NCl* is 0.11 eV higher in rev-vdW-DF2 in the lowest pose found with no bond past the usual limit."]}, "run_times": ["a search for a fragment's poses with the learned potential PET-MAD (114 atoms): 1,158 s on 16 vCPUs (AMD EPYC).", "a search for a step's saddles with the learned potential PET-MAD (114 atoms): 2,302 s on 16 vCPUs (Intel Xeon).", "rev-vdW-DF2 search for a saddle and its ends in our DFT code, with the learned potential PET-MAD choosing the steps (114 atoms): 2,508 s on 16 vCPUs (Intel Xeon).", "rev-vdW-DF2 relaxation of a slab in our DFT code (108 atoms): 56 s on 16 vCPUs (AMD EPYC).", "rev-vdW-DF2 single point on a slab in our DFT code, with a search for lower electronic states, 3 runs (108 to 114 atoms): 31 to 1,487 s each on 16 vCPUs (AMD EPYC, Intel Xeon).", "r²SCAN+rVV10 single point on a slab in our DFT code, with a search for lower electronic states, 2 runs (108 to 114 atoms): 227 to 292 s each on 16 vCPUs (AMD EPYC).", "optB88-vdW single point on a slab in our DFT code, with a search for lower electronic states, 2 runs (108 to 114 atoms): 95 to 132 s each on 16 vCPUs (Intel Xeon).", "RPBE single point on a slab in our DFT code, with a search for lower electronic states, 2 runs (108 to 114 atoms): 70 to 122 s each on 16 vCPUs (AMD EPYC, Intel Xeon).", "searches for saddles and their ends with a learned potential, and not DFT (114 atoms): 38 s on one shared H100.", "rev-vdW-DF2 force constants of an adsorbate by finite differences in our DFT code (114 atoms): 956 s on 16 vCPUs (AMD EPYC)."]}